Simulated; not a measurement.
{"formula": "Ba2Ni3F10", "space_group": "C2/m", "property": "band gap", "method": {"name": "HSE06, without phonons or spin–orbit coupling", "program": "dft", "known_error": "In our tests on 44 magnetic insulators of 3d metals, HSE06 missed the measured gap, mostly an edge of absorption, by 0.7 eV on average, and was usually too wide."}, "notes": ["Whether the gap is direct is judged in the zone of the magnetic cell, which is twice as large as the crystal's primitive cell and folds its bands.", "Excitations within a partly filled d shell can absorb light far below this gap.", "The remaining notes are on the crystal's structure and ground state.", "r²SCAN+U can choose the wrong magnetic order, or give one to a crystal that really has none."], "values": {"band_gap_eV": 6.13, "gap_type": "indirect", "least_direct_gap_eV": 6.18, "sizes_of_the_largest_moments_within_atomic_spheres_μB": {"Ni": 1.75}}, "structure": {"cell": {"a": 18.574, "b": 5.948, "c": 7.811, "beta": 111.76}, "sites": [["Ba", "4i", 0.1146, 0, 0.7213], ["Ba", "4i", 0.2181, 0, 0.3145], ["Ni", "4g", 0, 0.2465, 0], ["Ni", "4i", 0.3225, 0, 0.9811], ["Ni", "4i", 0.4258, 0, 0.5398], ["F", "4e", 0.25, 0.25, 0], ["F", "4h", 0, 0.2729, 0.5], ["F", "4i", 0.0171, 0, 0.1839], ["F", "4i", 0.2631, 0, 0.7155], ["F", "4i", 0.3669, 0, 0.2565], ["F", "4i", 0.4798, 0, 0.8155], ["F", "8j", 0.1119, 0.2408, 0.0293], ["F", "8j", 0.1492, 0.2609, 0.4741]], "relaxed_in": "r²SCAN+U (U = 2.4 eV on Ni)", "starting_structure": "a measured one from the Crystallography Open Database"}, "ground_state": {"method": "r²SCAN+U", "program": "dft", "energy_above_hull_meV_per_atom": 0, "band_gap_eV": 4.97, "magnetic_order": "antiferromagnetic"}, "run_times": {"this_property": ["HSE06 single point with band energies (60 atoms, 9 k-points, bands at 3 k-points, spin-polarised): 2.1 min on 32 vCPUs (AMD EPYC)."]}}